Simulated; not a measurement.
{"formula": "La3YO6", "space_group": "R-3", "property": "barrier to an ion's migration", "of": {"ion": "La", "charge": 3, "mechanism": "interstitial", "path": "the easiest"}, "method": {"name": "r²SCAN in a supercell, on paths from nudged elastic bands in the learned potential PET-MAD", "program": "The DFT code, with UPET 0.3.1 and ASE 3.30 for the paths", "known_error": "For insulators' own interstitials we have compared only four barriers with measurements, and plain r²SCAN was 0.2 to 0.4 eV too low for F in three fluorites, and 0.06 for Ag in AgBr; the highest of those barriers is about 1.0 eV."}, "notes": ["The barrier is the least energy, above the lowest form of one isolated interstitial, at which the hops that were found join into an endless path. The energy to make the interstitial, its binding to other defects, and zero-point motion are left out.", "The potential's own figures and the hops' lengths come from structures that the learned potential PET-MAD relaxed and DFT didn't. The potential was trained on r²SCAN, and has no notion of charge.", "The limiting hop is that of DFT's path, and needn't be the one that sets the potential's own barrier.", "The search follows a limited number of forms and hops, and can miss a lower path.", "Fixed settings of the search for hops, unless a run says otherwise: BFGS relaxes the defect's forms to 0.015 eV/Å or for 150 steps, whichever comes first. Each hop is first relaxed halfway along, in up to 5 of the roomiest ways past the atoms in between. Only hops that may bear on a barrier, and a few more, get a band, by one of those ways. Another way gets one only if its middle lies below that band's top, so a lower way can be missed. A band starts with 5 to 9 images between its ends, and has springs of 1 eV/Å² and the improved tangent. FIRE moves it to 0.3 eV/Å or for 25 steps, and then, with its top image climbing and looser limits for the others, to 0.04 eV/Å or for 80 steps. A band that passes a resting place is split there. A top image that hasn't settled is then moved on its own, by BFGS. A hop is given up if its ends relax to other places, if over 0.12 eV/Å is left on its top image, or if an atom jumps over 2.2 Å between images. In a larger cell BFGS relaxes each form and saddle to 0.01 eV/Å or for 110 steps, with a saddle kept from moving along its unstable mode, or along its band if none is found. It counts as lost there if its fastest atom's distance to one of its 4 nearest neighbours changes by over 0.3 Å. Any band still running 120 minutes into the search is stopped, and so is any relaxation at 180 minutes.", "Fixed settings of the denser bands in PET-MAD: up to 12 hops that still have no saddle, and may decide the easiest path or the barrier that was asked for, get such bands from two starts, and keep the lower. Those have 7 to 35 images between their ends, whatever number the run has set, and springs of 5 eV/Å². FIRE moves them whole for up to 250 steps, and only then do their top images climb, by BFGS. They are given up 220 minutes into the search, and in this potential the search's other two limits on time are 180 minutes longer than usual.", "Fixed settings of DFT's correction of a hop: it takes up to 10 quasi-Newton steps, which start from the potential's force constants and move no atom over 0.2 Å. They end once the next is predicted to change the energy by under 0.02 eV, or 0.06 after the last that is allowed, and that change is added. A saddle whose first forces reach 0.15 eV/Å (rms) is also tested by a step off it, if any step is left.", "The remaining notes are on the crystal's structure and ground state.", "The gap in r²SCAN is typically 20 to 30% too narrow, by our tests."], "caution": "Some of these results are doubtful; see the notes after them.", "values": {"barrier_eV": 1.29, "path_crosses_the_crystal": "in the ab plane", "hops_calculated_in_DFT": [{"between": "form B and form A", "atoms_move_by_Å": [2.74, 2.27], "saddle_above_the_lowest_form_eV": 0.75}, {"between": "form B and form A", "length_Å": 2.7, "saddle_above_the_lowest_form_eV": 1.29}, {"between": "form A and form A", "length_Å": 4.26, "direction": "along ⟨1 0 −2⟩", "saddle_above_the_lowest_form_eV": 1.51}, {"between": "form B and form A", "atoms_move_by_Å": [2.9, 2.73], "saddle_above_the_lowest_form_eV": 1.52}, {"between": "form A and form A", "atoms_move_in_step": false, "atoms_move_by_Å": [2.85, 2.27], "saddle_above_the_lowest_form_eV": 1.73}, {"between": "form A and form A", "atoms_move_in_step": false, "atoms_move_by_Å": [3.2, 2.85], "saddle_above_the_lowest_form_eV": 1.78}, {"between": "form B and form A", "length_Å": 5.1, "saddle_above_the_lowest_form_eV": 1.79}, {"between": "form B and form A", "atoms_move_by_Å": [3.2, 2.73], "saddle_above_the_lowest_form_eV": 1.8}], "energy_above_the_lowest_form_eV": {"form B": 0.0, "form A": 0.18}, "neighbours_of_the_moving_ion": {"at_the_limiting_saddle": "3 O at 2.16 to 2.25 Å, 1 more O at 2.72 Å and 1 Y at 3.15 Å", "nearest_other_atom_there": "La at 2.97 Å", "nearest_O_there_had_they_not_moved": "2.12 to 2.25 Å"}, "by_the_learned_potential_alone": {"barrier_without_size_correction_eV": 1.43, "energies_along_the_limiting_hop_without_size_correction_eV": [0.07, 0.36, 1.11, 1.51, 1.01, 0.28, 0.07], "limiting_hop_bows_by_Å": 0.2}}, "structure": {"cell": {"a": 10.145, "c": 11.787}, "sites": [["La", "18f", 0.0384, 0.2661, 0.2089], ["Y", "3a", 0, 0, 0], ["Y", "3b", 0, 0, 0.5], ["O", "18f", 0.0274, 0.1845, 0.8776], ["O", "18f", 0.0303, 0.2121, 0.4056]], "relaxed_in": "r²SCAN", "starting_structure": "a calculated one from the Alexandria database"}, "ground_state": {"method": "r²SCAN", "program": "dft", "energy_above_hull_meV_per_atom": 4, "magnetic_order": "none"}, "notes_on_the_results": {"notes": ["The supercell has 60 atoms and repeats every 10.1 Å, with the crystal's lattice held. The interstitial is made by adding La³⁺, against a uniform background charge, so no polaron goes with it. A real interstitial may take a lower charge than that.", "As the potential relaxes it in this supercell, without DFT, the interstitial can rest in several forms. Form A is at (0.05, 0.44, 0.33), with 6 O at 2.37 to 2.54 Å, 1 more O at 3.25 Å, 2 Y at 3.43 Å and 5 La at 3.09 to 3.40 Å. Form B, which is 0.05 eV higher, is at (0.00, 0.00, 0.30), with 6 O at 2.36 to 2.50 Å, 2 Y at 2.98 to 3.44 Å and 3 La at 3.08 Å.", "The potential's figures are counted from its own lowest form, which it puts 0.07 eV below the one that is lowest in r²SCAN.", "The barrier isn't corrected for the strain between the defect and its periodic copies, which is often worth 0.1 eV. The potential's correction, from a cell of 180 atoms (15.6 Å), wasn't applied, since the potential misses r²SCAN's energy for a form or saddle here by over 0.2 eV. With the larger cell's energies, the potential's own barrier would go from 1.43 to 1.28 eV. No elastic band was run there, and its forms and saddles were only relaxed again, so one of them may have turned into another.", "On the potential's interstitial and saddle, r²SCAN found forces of 0.36 eV/Å (rms). Relaxing them in r²SCAN moved atoms by up to 0.11 Å. That took 4 steps for the interstitial and 2 steps for the saddle.", "Of 32 candidate hops, the potential has a finished band for 27. The search dropped 1 of the 32 beforehand, for lying over about 5 eV halfway or for sliding to another resting place. With no correction for the cell's size, it has the limiting hop's top at 1.51 eV. The lowest hops that this calculation left to the potential are one from form A to form A, in which 2 atoms move together, by 3.20 and 3.12 Å, with its top at 1.64 eV; one from form A to form A, of 3.44 Å, at 1.64 eV; one from form A to form A, in which 2 atoms move together, by 3.20 and 2.27 Å, at 2.17 eV. Those with no finished band include one from form A to form A, in which 2 atoms move, by 3.12 and 2.85 Å, whose roughly relaxed middle lies at 2.93 eV.", "Joining hops into one network in all three directions takes 1.51 eV, by a calculation that rests partly on structures which only the potential relaxed.", "In the supercell the potential has 1.43 eV for the saddle that limits its own easiest path, and on the same structures, with no atom moved, a second potential, PET-OMat, has 1.39 eV.", "The remaining notes are on the crystal's structure and ground state.", "Learned potentials relaxed some other structures of this formula and put them higher, and DFT didn't calculate them, so one may still be lower."]}, "run_times": {"this_property": ["The learned potential PET-MAD, relaxations and nudged elastic bands for an interstitial's hops, then single points of the smaller cell in PET-OMat (61 atoms, at least 27 paths, minima and saddles relaxed again with 181 atoms): 4.4 h on 16 vCPUs (AMD EPYC).", "The learned potential PET-MAD, finite-difference Hessian to precondition DFT's steps, 10 runs (61 atoms): 38 to 73 s each on 4 vCPUs (AMD EPYC), summing to 9.0 min.", "r²SCAN single point, 43 runs (61 atoms, 1 k-point, charged cell): 16 to 24 s each on 4 vCPUs (AMD EPYC), summing to 14 min.", "Together these used 73 vCPU-hours."]}}